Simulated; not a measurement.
{"title": "On bare CaO(100), SiCl₄ converts the oxide: one Ca atom leaves with Cl ligands, and the rest of the reagent stays", "sort": "conversion", "process": "A model of a step in thermal atomic layer etching. Materials and reagents are varied systematically, so this pair needn't be a known or workable etch.", "surface": "bare CaO(100). The reacting atom is one of the top Ca atoms, chosen for its low coordination. It starts with 5 O as neighbours.", "notation": "Each energy is that of its equation's right side less the left, so it's negative where energy is released. What isn't in square brackets is a gas.", "series": [{"series": "On oxides, SiCl₄ converts the oxide: a metal atom leaves with Cl ligands, and the rest of the reagent stays", "what_changes": "the surface", "here": "bare CaO(100)"}, {"series": "On the (100) face of a rock-salt oxide, SiCl₄ converts the oxide: a metal atom leaves with Cl ligands, and the rest of the reagent stays", "what_changes": "the compound", "here": "CaO"}, {"series": "On bare CaO(100), a reagent converts the oxide: one Ca atom leaves with Cl ligands, and the rest of the reagent stays", "what_changes": "the reagent", "here": "SiCl₄"}, {"series": "On bare CaO(100), MCl₄ converts the oxide: one Ca atom leaves with Cl ligands, and the rest of the reagent stays", "what_changes": "the central atom M", "here": "Si"}], "method": {"slab": "The slab was cut from the crystal, at r²SCAN+rVV10's lattice, as a stoichiometric and nonpolar one whose ending the learned potential PET-MAD chose. Both its sides were relaxed in r²SCAN+rVV10 before its lowest atoms were held. For this record DFT relaxed all but the 24 held atoms of the slab's 96 (Ca₄₈O₄₈), in a periodic cell of 12.19 by 12.19 Å at 67° (1.37 nm²) that is 27.5 Å high.", "dft": "Plane-wave PAW DFT in our DFT code, with a cutoff of 570 eV (around which the plane waves fade out), the Γ point alone, Gaussian smearing of 0.02 eV and a dipole correction. Each gas is one molecule in a box, at the same cutoff. Structures were converged on r²SCAN+rVV10's own forces, to 0.03 eV/Å unless a doubt says otherwise, by our optimiser, in which a learned potential only chooses the next point. Each energy is then a single point with a search for lower electronic states, magnetic ones included. The values in HSE06-D3(BJ), rev-vdW-DF2, RPBE and ωB97M-V are such single points on r²SCAN+rVV10's structures, and not those methods' own minima or saddles. RPBE has no dispersion term, so can put a state that dispersion binds, as it does a large adsorbed molecule, far too high.", "search": "Each changed surface was searched with the potential PET-MAD-S 1.6, learned from r²SCAN without spin, with D3(BJ) added, in 480 relaxations from random starts, short hot dynamics, ligands placed anew and hops of anions. Only forms in which every ligand is whole and bonded to some metal atom or the new centre, and no other metal atom has moved by over 1.6 Å, were counted. Those counts include a deeper search, from new starts and with more moves of anions, for the surface with 1 Si in place of its Ca atom, and 2 Cl adsorbed. Molecules' shapes and spins were searched with the learned potential OrbMol-v2. DFT relaxed the lowest one or few of each, and its own lowest is given. A lower form may exist."}, "known_errors": ["This sort of step hasn't been checked against measurements on surfaces.", "A search with twice the effort and another seed led DFT to a form of one of the changed surfaces over 0.1 eV lower in 11 of 46 repeated cases (by up to 1.33 eV). Those repeats were made without any deeper search. On halides, slabs with 1.5 to 2.1 times the atoms changed 12 cases' energies by 0.076 eV on average (2.1% of their mean size), and by at most 0.22. VASP, on the same structures and where it found the same total moments, changed 26 cases' energies by 0.035 eV on average (1.3% of their mean size), and by at most 0.18. A finer k-mesh changed 24 cases' energies by 0.007 eV on average (0.2% of their mean size), and by at most 0.08.", "With two or more ligands on the atom, one search alone can miss a far lower form. ", "Molecules and crystals passed our check of the changes between like cases, against measured or tabulated enthalpies, which include the vibrations that these energies lack. r²SCAN+rVV10's mean errors, with their shares of the enthalpies' mean size, were 0.17 eV (5%) for 19 sublimations of halides, 0.10 eV (9%) for 13 gaseous dimers and adducts, 0.31 eV (33%) for 9 gas reactions that each exchange two to four F for Cl (half of it from InF₃ alone) and 0.33 eV (35%) for 4 reactions that form gaseous acetylacetonates. In the first two groups its values mostly lie above the enthalpies. On r²SCAN+rVV10's structures the four shares were 4, 8, 50 and 52% in HSE06-D3(BJ); 11, 10, 39 and 46% in rev-vdW-DF2; 43, 42, 41 and 53% in RPBE; 4, 5, 35 and 24% in ωB97M-V.", "Energies are electronic ones, extrapolated to no smearing, with no zero-point, thermal or entropy terms and no spin–orbit coupling. They hold for this slab and coverage, and the slab's size wasn't varied for this case.", "These are differences between minima. No barrier was calculated, nor any decomposition of the ligands, and each gas is the one written molecule, though some would condense or form larger ones.", "A conversion counts from the free reagent and the bare surface, so it includes the binding of all that stays. The merely adsorbed reagent may lie far lower, so a negative value doesn't show that the oxide is etched."], "values": [{"quantity": "energy of the conversion", "definition": "[the starting surface] + SiCl₄ → [the surface with 1 Si in place of its Ca atom, and 2 Cl adsorbed] + CaCl₂", "eV": {"r²SCAN+rVV10": -2.79, "HSE06-D3(BJ)": -3.01, "rev-vdW-DF2": -2.37, "RPBE": -2.53, "ωB97M-V": -2.97}, "agreement": "The 4 methods with dispersion agree on the sign, and span 0.64 eV, or 23% of r²SCAN+rVV10's value. RPBE, without dispersion, has the same sign as r²SCAN+rVV10."}], "states": {"about": "All of these are r²SCAN+rVV10's, unless a key names another method. An atom's number is its place in the cell, and a bonded neighbour is any atom within about 1.3 times the sum of the covalent radii. A slab's gap and edges are those of the whole thin slab at its k-points, surface states and underside included, so they aren't the material's own. Where a molecule has no bound empty level, its LUMO is a state of its box. The dipole is the whole cell's, and is positive where its positive end is on top. Numbers differ from state to state. Positions are those of the reacting atom, its ligands and their bonded neighbours, or of the atoms around a vacancy, with the vacuum along +z.", "each": [{"state": "the starting surface", "formula": "Ca₄₈O₄₈", "bonded_neighbours_Å": {"Ca41": "O55 2.35, O77 2.39, O81 2.39, O76 2.39, O79 2.39"}, "bonds_that_tie_it_to_the_surface_Å": {"Ca41": [2.35, 2.39, 2.39, 2.39, 2.39]}, "bader_charges_e": {"Ca41": 1.54}, "gap_eV": {"r²SCAN+rVV10": 3.33, "HSE06-D3(BJ)": 4.01}, "band_edges_from_the_vacuum_eV": {"r²SCAN+rVV10": {"highest_filled": -4.25, "lowest_empty": -0.92}, "HSE06-D3(BJ)": {"highest_filled": -4.85, "lowest_empty": -0.83}}, "dipole_e_Å": 0.01, "positions_Å": "Ca41 8.44 5.63 13.12; O55 8.44 5.63 10.77; O76 10.78 5.16 13.09; O77 8.91 7.97 13.09; O79 7.97 3.28 13.09; O81 6.09 6.09 13.09"}, {"state": "SiCl₄", "formula": "SiCl₄", "bonded_neighbours_Å": {"Si1": "Cl3 2.02, Cl2 2.02, Cl5 2.02, Cl4 2.02"}, "bader_charges_e": {"Si1": 3.03, "Cl5": -0.76}}, {"state": "the surface with 1 Si in place of its Ca atom, and 2 Cl adsorbed", "formula": "Ca₄₇SiO₄₈Cl₂", "other_starts_relaxed_by_dft_lie_higher_by_eV": [0.0, 0.15, 0.15], "bonded_neighbours_Å": {"Si96": "O75 1.62, O80 1.62, O76 1.68, O54 1.71, Ca20 2.82, Ca30 3.02, Ca21 3.05"}, "bonds_that_tie_it_to_the_surface_Å": {"Si96": [1.62, 1.62, 1.68, 1.71]}, "ligands'_bonds_to_metal_atoms_Å": ["Cl: Cl97–Ca38 2.66, Cl97–Ca40 2.96, Cl97–Ca41 3.37", "Cl: Cl98–Ca43 2.85, Cl98–Ca44 2.68"], "bader_charges_e": {"Si96": 3.27, "Cl97": -0.84, "Cl98": -0.84, "sum over the ligands": -1.69}, "gap_eV": {"r²SCAN+rVV10": 3.22, "HSE06-D3(BJ)": 3.89}, "band_edges_from_the_vacuum_eV": {"r²SCAN+rVV10": {"highest_filled": -5.89, "lowest_empty": -2.67}, "HSE06-D3(BJ)": {"highest_filled": -6.56, "lowest_empty": -2.66}}, "dipole_e_Å": -1.35, "positions_Å": "Ca20 8.93 8.13 10.57; Ca21 10.81 5.14 10.69; Ca30 6.05 6.10 10.68; Ca38 13.32 4.57 13.28; Ca40 11.27 7.35 13.26; Ca41 10.14 2.91 13.29; Ca43 6.47 8.38 13.26; Ca44 3.60 6.60 13.28; O54 8.46 5.83 10.75; O75 9.85 5.24 12.83; O76 8.83 7.66 12.83; O80 6.94 5.82 12.83; Si96 8.50 6.06 12.45; Cl97 11.64 5.20 15.25; Cl98 5.34 6.75 15.31"}, {"state": "CaCl₂", "formula": "CaCl₂", "bonded_neighbours_Å": {"Ca1": "Cl2 2.46, Cl3 2.46"}, "bader_charges_e": {"Ca1": 1.63, "Cl2": -0.82, "Cl3": -0.82}, "homo_lumo_gap_eV": {"r²SCAN+rVV10": 5.06, "HSE06-D3(BJ)": 5.44}, "positions_Å": "Ca1 8.01 8.01 8.50; Cl2 9.65 7.06 6.94; Cl3 6.36 8.93 10.07"}]}, "run_times": ["r²SCAN+rVV10 relaxation in our DFT code, with the learned potential PET-MAD choosing the steps, 5 runs (96 to 98 atoms): 33 to 80 s each on 16 vCPUs (AMD EPYC, Intel Xeon).", "r²SCAN+rVV10 single point in our DFT code, with a search for lower electronic states, 5 runs (96 to 98 atoms): 51 to 258 s each on 16 vCPUs (AMD EPYC, Intel Xeon, Intel Xeon Platinum 8259CL).", "search for low forms with the learned potential PET-MAD and D3(BJ), 4 runs (97 to 98 atoms): 1,175 to 2,126 s each on 16 vCPUs (AMD EPYC, Intel Xeon).", "search for low forms with the learned potential PET-MAD and D3(BJ) (96 atoms): 1,881 s on 32 vCPUs (AMD EPYC).", "rev-vdW-DF2 single point in our DFT code, with a search for lower electronic states, 2 runs (96 to 98 atoms): 46 to 58 s each on 16 vCPUs (AMD EPYC).", "RPBE single point in our DFT code, with a search for lower electronic states, 2 runs (96 to 98 atoms): 28 to 56 s each on 16 vCPUs (AMD EPYC, Intel Xeon).", "HSE06-D3(BJ) single point in our DFT code, with a search for lower electronic states (96 atoms): 23 s on one H200.", "ωB97M-V single point in our DFT code, with a search for lower electronic states (96 atoms): 26 s on one H200.", "search for a molecule's low forms with the learned potential OrbMol-v2, 2 runs (3 to 5 atoms): 7 to 13 s each on 8 vCPUs (AMD EPYC).", "r²SCAN+rVV10 relaxation of a molecule in our DFT code, with the learned potential OrbMol-v2 choosing the steps, 2 runs (3 to 5 atoms): 17 to 28 s each on 16 vCPUs (AMD EPYC).", "r²SCAN+rVV10 single point of a molecule in our DFT code, with a search for lower electronic states, 2 runs (3 to 5 atoms): 31 to 36 s each on 8 vCPUs (AMD EPYC).", "rev-vdW-DF2 single point of a molecule in our DFT code, with a search for lower electronic states, 2 runs (3 to 5 atoms): 20 to 26 s each on 8 vCPUs (AMD EPYC).", "RPBE single point of a molecule in our DFT code, with a search for lower electronic states, 2 runs (3 to 5 atoms): 10 to 11 s each on 8 vCPUs (AMD EPYC).", "HSE06-D3(BJ) single point of a molecule in our DFT code, with a search for lower electronic states, 2 runs (3 to 5 atoms): 25 to 29 s each on 8 vCPUs (AMD EPYC).", "ωB97M-V single point of a molecule in our DFT code, with a search for lower electronic states, 2 runs (3 to 5 atoms): 61 to 87 s each on 8 vCPUs (AMD EPYC).", "HSE06-D3(BJ) single point in our DFT code, with a search for lower electronic states (98 atoms): 177 s on 16 vCPUs (AMD EPYC).", "ωB97M-V single point in our DFT code, with a search for lower electronic states (98 atoms): 1,126 s on 16 vCPUs (Intel Xeon)."]}